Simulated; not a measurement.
{"formula": "Hf2Ti4In2N", "space_group": "I4/mmm", "property": "relaxed structure and formation energy", "method": {"name": "r²SCAN", "program": "dft", "known_error": "On alloys and other crystals with few anions or none in our tests, it missed measured formation enthalpies by 0.05 eV per atom and volumes by 1.5% on average. Its competing phases and elements may have used any of our builds. Put on one zero, their energies agreed within 0.13 meV per atom in nine of ten, but about one magnetic run in fifty ended in another state."}, "notes": ["The values with spin–orbit coupling rest on a further run, with no atom moved and the spins started along c. All the others leave it out.", "The hull is built from a list of measured and predicted phases of these elements, in the same method. Most of those were relaxed by a learned potential and then loosely by DFT, which in a few left the potential's cell as it was.", "In our tests the cohesive energies of 22 transition metals missed by 0.4 eV per atom on average, and a compound carries its elements' errors in proportion.", "The states at the Fermi level are averaged over about 0.1 eV.", "Our list of phases has no other structure of this formula, so none was compared.", "r²SCAN can give a metal moments that are too large, or that the real one lacks, and can choose the wrong order."], "caution": "Some of these results are doubtful; see the notes after them.", "structure": {"cell": {"a": 6.226, "c": 8.099}, "sites": [["Hf", "4e", 0, 0, 0.2771], ["Ti", "8h", 0.2405, 0.2405, 0], ["In", "4d", 0, 0.5, 0.25], ["N", "2a", 0, 0, 0]], "relaxed_in": "r²SCAN", "before_relaxation": {"source": "a calculated one from the Alexandria database", "space_group": "I4/mmm", "cell": {"a": 6.229, "c": 8.108}, "sites": [["Hf", "4e", 0, 0, 0.277], ["Ti", "8h", 0.2401, 0.2401, 0], ["In", "4d", 0, 0.5, 0.25], ["N", "2a", 0, 0, 0]]}}, "values": {"formation_energy_eV_per_atom": -0.594, "energy_above_hull_meV_per_atom": 54, "cohesive_energy_eV_per_atom": 5.15, "band_gap_eV": 0.0, "states_at_fermi_level_per_eV_per_atom": 0.74, "unenhanced_sommerfeld_coefficient_mJ_per_K2_per_mol_of_atoms": 1.73, "density_g_per_cm3": 8.38, "volume_Å3_per_atom": 17.44, "magnetic_order": "antiferromagnetic", "kind_of_order_is_decided_in_this_method": true, "net_moment_μB_per_formula_unit": 0.0, "formation_energy_with_spin_orbit_eV_per_atom": -0.596, "band_gap_with_spin_orbit_eV": 0.0, "states_at_fermi_level_with_spin_orbit_per_eV_per_atom": 0.74, "dimensions_of_bonding": 3, "is_polar": false, "nearest_neighbours_Å": {"Ti–N": 2.12, "Hf–N": 2.24, "Ti–In": 2.99}, "neighbours": {"Hf": "1 N at 2.24 Å, 8 Ti (4 at 2.91 and 4 at 3.09 Å), 4 In at 3.12 Å and 1 Hf at 3.61 Å", "Ti": "1 N at 2.12 Å, 4 Hf (2 at 2.91 and 2 at 3.09 Å), 4 In at 2.99 Å and 4 Ti (2 at 2.99 and 2 at 3.23 Å)", "In": "8 Ti at 2.99 Å and 4 Hf at 3.12 Å [cuboctahedron]", "N": "4 Ti at 2.12 Å and 2 Hf at 2.24 Å [NTi₄Hf₂ octahedron]"}, "lowest_mixture_of_other_formulas": [{"formula": "Ti6In2N", "space_group": "P-3m1", "share_of_atoms": 0.429, "formation_energy_eV_per_atom": -0.662, "structure_is_by_analogy": true}, {"formula": "Hf2In", "space_group": "I4/mmm", "share_of_atoms": 0.286, "formation_energy_eV_per_atom": -0.22, "structure_is_by_analogy": true}, {"formula": "Ti3InN", "space_group": "Cmcm", "share_of_atoms": 0.159, "formation_energy_eV_per_atom": -1.004, "structure_is_from": "OQMD"}, {"formula": "HfTi2N", "space_group": "Cmmm", "share_of_atoms": 0.127, "formation_energy_eV_per_atom": -1.117, "structure_is_from": "OQMD"}], "energy_above_that_mixture_meV_per_atom": 54}, "notes_on_the_results": {"notes": ["DFT reaches this structure both by itself and after a learned potential has taken the relaxation's first steps. No distortion of lower symmetry was looked for, except any that an order of spins or orbitals brings, so the crystal may be unstable against one.", "The formation energy is relative to hcp Hf, ω-Ti (lower in r²SCAN than its usual form), tetragonal In and N₂ molecules.", "In its magnetic order, a distortion strains the crystal by up to 1.1% and shifts atoms by up to 0.03 Å, which is averaged out in the structure that is given."]}, "run_times": {"relaxation_and_ground_state": ["The learned potential PET-MAD, first guess at the structure, which DFT may not use (9 atoms): 12 s on 4 vCPUs (AMD EPYC).", "r²SCAN single point, 14 runs: from 8 s (9 atoms, 192 k-points, light settings) to 36 s (9 atoms, 192 k-points, spin-polarised, light settings) on 4 vCPUs (AMD EPYC), summing to 5.3 min.", "r²SCAN single point, 11 runs (spin-polarised): from 13 s (18 atoms, 96 k-points, light settings) to 69 s (18 atoms, 300 k-points) on 16 vCPUs (AMD EPYC), summing to 5.3 min.", "r²SCAN relaxation, 7 runs: from 12 s (9 atoms, 7×7×7 k-mesh, 6 steps) to 51 s (18 atoms, 150 k-points, spin-polarised, 6 steps) on 16 vCPUs (AMD EPYC), summing to 3.7 min.", "r²SCAN relaxation (9 atoms, 5×5×5 k-mesh, spin-polarised, 4 steps): 24 s on 4 vCPUs (AMD EPYC).", "r²SCAN single point with band energies (18 atoms, 300 k-points, bands at 232 k-points, spin-polarised): 1.8 min on 16 vCPUs (AMD EPYC).", "r²SCAN single point with density of states (18 atoms, 64 k-points, 512-point k-mesh for the density of states, spin-polarised): 41 s on 16 vCPUs (AMD EPYC).", "r²SCAN+SOC single point with density of states (18 atoms, 64 k-points, 512-point k-mesh for the density of states): 2.4 min on 16 vCPUs (AMD EPYC).", "Together these used 4.1 vCPU-hours."]}}